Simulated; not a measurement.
{"formula": "Ca2Mn2As2N", "space_group": "I4/mmm", "property": "magnetic ground state among collinear orders", "method": {"name": "r²SCAN", "program": "dft", "known_error": "On metals of V to Ni other than oxides and halides in our tests, it told rightly whether a magnet has a net moment or is an antiferromagnet in 82 of 96, made strong magnets' net moments 14% too large on average, and gave moments to 13 of 22 that have no magnetic order. Its competing phases and elements may have used any of our builds. Put on one zero, their energies agreed within 0.13 meV per atom in nine of ten, but about one magnetic run in fifty ended in another state."}, "notes": ["The moments are spins alone, and a site's is that within a sphere whose radius is about 0.4 of its atom's shortest bond.", "Plain r²SCAN's moments in the antiferromagnetic metals that we tested were about right where the measured ones are large, but 1 to 2 μB too high where those are about 2 μB or less. Plain r²SCAN also gives moments, small or large, to many metals that have no magnetic order."], "caution": "Some of these results are doubtful; see the notes after them.", "structure": {"cell": {"a": 4.128, "c": 14.961}, "sites": [["Ca", "4e", 0, 0, 0.1641], ["Mn", "4c", 0, 0.5, 0], ["As", "4e", 0, 0, 0.3716], ["N", "2a", 0, 0, 0]], "relaxed_in": "r²SCAN", "starting_structure": "a calculated one from the Alexandria database"}, "values": {"magnetic_order": "antiferromagnetic", "kind_of_order_is_decided_in_this_method": true, "net_moment_μB_per_formula_unit": 0.0, "site_moments_μB": {"Mn": [3.55, -3.55]}, "list_of_orders": [{"order": "the ground state's order (spins opposed in all of the Mn–Mn pairs at 2.94 Å, none at 4.16 Å and none at 7.49 Å)", "energy_meV_per_magnetic_atom": -138}, {"order": "spins opposed in all of the Mn–Mn pairs at 2.94 Å, none at 4.16 Å and all at 7.49 Å", "energy_meV_per_magnetic_atom": -129}, {"order": "spins opposed in half of the Mn–Mn pairs at 2.94 Å, half at 4.16 Å and half at 7.49 Å", "energy_meV_per_magnetic_atom": -66}, {"order": "spins opposed in half of the Mn–Mn pairs at 2.94 Å, all at 4.16 Å and none at 7.49 Å", "energy_meV_per_magnetic_atom": -18.5}, {"order": "parallel spins", "energy_meV_per_magnetic_atom": 0}]}, "ground_state": {"method": "r²SCAN", "program": "dft", "energy_above_hull_meV_per_atom": 0}, "notes_on_the_results": {"notes": ["By their coarse meshes of k-points, the list's energies can be several meV off.", "Spins are opposed in all of the Mn–Mn pairs at 2.92 Å and in none at 4.13 Å. The spins form alternating (100) layers, 2.1 Å apart. The pairs that N bridges at over 140° are Mn–N–Mn at 4.13 Å (180°), all parallel.", "This is the lowest state found from eight collinear starts. The list's distances and energies, per Mn, are from rougher runs with fewer k-points, on the structure relaxed from parallel spins. With the two compared states relaxed and with the full k-points, this state lies 143 meV per Mn below parallel spins. The list leaves out further states, from −5.9 up."]}}